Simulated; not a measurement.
{"formula": "C2H8I3NSn", "space_group": "Pna2_1", "property": "effective masses", "method": {"name": "r²SCAN+rVV10 without spin–orbit coupling or phonons, as the bare bands' conductivity masses, averaged over each edge's carriers at 300 K", "program": "The DFT code and BoltzTraP2 26.3.1", "known_error": "In our tests against HSE06 with spin–orbit coupling, r²SCAN's mean masses were 8% off for the electrons of 12 semiconductors and 13% off for the holes of nine, which were mostly too light."}, "notes": ["A carrier's mass is the harmonic mean over directions.", "The distance to the next band is the least at one k-point, among the states within 0.1 eV of the edge.", "Spin–orbit coupling on its heavy atoms can change the masses markedly.", "Coordinates of k are in the reciprocal axes of the conventional cell.", "The remaining notes are on the crystal's structure and ground state.", "The gap in r²SCAN+rVV10 is typically 20 to 30% too narrow, by our tests.", "With spin–orbit coupling a gap in r²SCAN+rVV10 is usually too narrow, so it needn't be nearer the real one than the gap without."], "caution": "The crystal's structure or ground state is in some doubt; see the notes after the results.", "structure": {"cell": {"a": 14.314, "b": 8.693, "c": 8.151}, "sites": [["N", "4a", 0.185, 0.0733, 0], ["H", "4a", 0.0621, 0.9463, 0.0379], ["H", "4a", 0.1081, 0.079, 0.7808], ["H", "4a", 0.1581, 0.1769, 0.0385], ["H", "4a", 0.2077, 0.955, 0.7789], ["H", "4a", 0.1376, 0.9595, 0.2122], ["H", "4a", 0.1678, 0.8371, 0.0434], ["H", "4a", 0.2226, 0.1591, 0.7675], ["H", "4a", 0.2538, 0.0735, 0.0366], ["Sn", "4a", 0.0032, 0.508, 0.1976], ["C", "4a", 0.1807, 0.0661, 0.8178], ["C", "4a", 0.1343, 0.9442, 0.08], ["I", "4a", 0.0766, 0.7565, 0.5061], ["I", "4a", 0.1083, 0.2806, 0.4077], ["I", "4a", 0.1702, 0.4941, 0.9122]], "relaxed_in": "r²SCAN+rVV10", "starting_structure": "a measured one from the Crystallography Open Database"}, "values": {"electron_mass_mₑ": 1.7, "electron_masses_by_direction_mₑ": {"along a": 0.94, "along b": 2.1, "along c": 3.9}, "electron_density_of_states_mass_mₑ": 4.1, "effective_density_of_conduction_states_at_300_K_per_cm3": 2.1e+20, "conduction_bottom_at": "near k = (0, 0, 0.29)", "distance_to_the_next_conduction_band_eV": 0.0, "hole_mass_mₑ": 1.5, "hole_masses_by_direction_mₑ": {"along a": 0.79, "along c": 2.1, "along b": 3.6}, "hole_density_of_states_mass_mₑ": 2.0, "effective_density_of_valence_states_at_300_K_per_cm3": 7.1e+19, "valence_top_at": "Γ", "distance_to_the_next_valence_band_eV": 0.16}, "ground_state": {"method": "r²SCAN+rVV10", "program": "dft", "energy_above_hull_meV_per_atom": 51, "magnetic_order": "none"}, "notes_on_the_results": {"notes": ["The conduction band comes within 0.02 eV of its bottom at Γ too.", "The remaining notes are on the crystal's structure and ground state.", "The crystal's relaxation moved far from the starting structure.", "The ground state's band edges weren't searched for again with spin–orbit coupling, so its gap with that may be too wide."]}, "run_times": {"this_property": ["r²SCAN+rVV10 single point with band energies, 7 runs (60 atoms, 12 k-points): from 18 s (bands at 2 k-points) to 4.9 min (bands at 320 k-points) on 16 vCPUs (AMD EPYC), summing to 16 min.", "BoltzTraP2, band interpolation and Boltzmann transport (60 atoms, 12 bands, 584 irreducible k-points): 12 s on 4 vCPUs (AMD EPYC).", "Together these used 4.4 vCPU-hours."]}}